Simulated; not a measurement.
{"formula": "FePd2Cu", "space_group": "I4/mmm", "property": "magnetic moments under pressure", "method": {"name": "r²SCAN, from cells of slightly less and more volume with the shape and atoms relaxed, at 0 K", "program": "dft", "known_error": "In our tests of r²SCAN on three strongly magnetic metals, the net moment's fall with pressure was within 12% of the measured one in two of them, but three times too small in YFe₂, and in 29 crystals whose d ln m/d ln V was 1 or more, another meta-GGA found no magnetic order in half, and typically differed by a factor of two in the rest."}, "notes": ["The remaining notes are on the crystal's structure and ground state.", "r²SCAN can give a metal moments that are too large, or that the real one lacks, and can choose the wrong order."], "values": {"log_moment_slope_with_log_volume": 0.15, "hydrostatic_bulk_modulus_GPa": 180}, "structure": {"cell": {"a": 3.945, "c": 6.937}, "sites": [["Fe", "2a", 0, 0, 0], ["Pd", "4d", 0, 0.5, 0.25], ["Cu", "2b", 0, 0, 0.5]], "relaxed_in": "r²SCAN", "starting_structure": "a calculated one from the Alexandria database"}, "ground_state": {"method": "r²SCAN", "program": "dft", "energy_above_hull_meV_per_atom": 0, "magnetic_order": "ferromagnetic"}, "notes_on_the_results": {"notes": ["With 2% less and more volume (steps of 0.02 in ln V), and the shape and atoms relaxed, in the same magnetic order, the pressure changes by +3.79 and −3.42 GPa, which is a bulk modulus of 180 GPa. Each 1% of volume changes a by 0.35% and c by 0.31%.", "The integral of the spin density's size, which is 1.10 μB per atom, changes by −0.32% when squeezed and by +0.29% when stretched, so d ln m/d ln V is 0.15. The net moment changes by −0.008 and +0.007 μB per formula unit.", "The remaining notes are on the crystal's structure and ground state.", "The crystal's relaxation began in space group Fm-3m with 4 atoms in the primitive cell, and didn't keep that symmetry."]}, "run_times": {"this_property": ["r²SCAN relaxation in a fixed cell, 7 runs (8 atoms, 810 k-points, spin-polarised, 1 step): 6 to 20 s each on 16 vCPUs, summing to 96 s."]}}